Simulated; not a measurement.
{"formula": "Hf3CrPt12", "space_group": "P4/mmm", "property": "relaxed structure and formation energy", "method": {"name": "r²SCAN", "program": "our DFT code", "known_error": "On magnetic metals in our tests, it missed measured formation enthalpies by 0.08 eV per atom and volumes by 2% on average. Its competing phases and elements may have used any of our builds. Put on one zero, their energies agreed within 0.13 meV per atom in nine of ten, but about one magnetic run in fifty ended in another state."}, "notes": ["A learned potential took the relaxation's first steps, and DFT finished it. No distortion of lower symmetry was looked for, except any that an order of spins or orbitals brings, so the crystal may be unstable against one.", "The values with spin–orbit coupling rest on a further run, with no atom moved and the spins started along c. All the others leave it out. In our tests on six compounds, our DFT code and VASP differed by 0.01 eV per atom on average in the coupling's effect on the formation energy.", "The hull is built from a list of measured and predicted phases of these elements, in the same method. Most of those were relaxed by a learned potential and then loosely by DFT, which in a few left the potential's cell as it was.", "In our tests the cohesive energies of 22 transition metals missed by 0.4 eV per atom on average, and a compound carries its elements' errors in proportion.", "The states at the Fermi level are averaged over about 0.1 eV.", "A label such as Hf1 counts that element's sites, in the structure's order.", "The formation energy is relative to hcp Hf, antiferromagnetic bcc Cr and fcc Pt.", "Our list of phases has no other structure of this formula, so none was compared.", "r²SCAN puts the magnetic metals Cr, Fe and Co too low in energy beside many of their compounds, so one that has been made can seem unstable, most of all where that element is among its competing phases. In our tests, the formation energies of CoSb, Co₂P, Zr₂Co, HfCo₂, FeGe, FeSi and Cr₃Si lay about 0.1 to 0.2 eV per atom above measured ones, but those of Pt's alloys with Cr or Fe (CrPt₃, FePt, FePt₃ and Fe₃Pt) lay about as far below.", "r²SCAN can give a metal moments that are too large, or that the real one lacks, and can choose the wrong order."], "caution": "Some of these results are doubtful; see the notes after them.", "structure": {"cell": {"a": 3.986, "c": 15.913}, "sites": [["Hf", "1a", 0, 0, 0], ["Hf", "2g", 0, 0, 0.2555], ["Cr", "1b", 0, 0, 0.5], ["Pt", "1c", 0.5, 0.5, 0], ["Pt", "1d", 0.5, 0.5, 0.5], ["Pt", "2h", 0.5, 0.5, 0.2512], ["Pt", "4i", 0, 0.5, 0.1259], ["Pt", "4i", 0, 0.5, 0.377]], "relaxed_in": "r²SCAN", "before_relaxation": {"source": "a calculated one from the Alexandria database", "space_group": "P4/mmm", "cell": {"a": 4.005, "c": 16.056}, "sites": [["Hf", "1a", 0, 0, 0], ["Hf", "2g", 0, 0, 0.2553], ["Cr", "1b", 0, 0, 0.5], ["Pt", "1c", 0.5, 0.5, 0], ["Pt", "1d", 0.5, 0.5, 0.5], ["Pt", "2h", 0.5, 0.5, 0.2513], ["Pt", "4i", 0, 0.5, 0.1258], ["Pt", "4i", 0, 0.5, 0.3771]]}}, "values": {"formation_energy_eV_per_atom": -0.944, "energy_above_hull_meV_per_atom": 1, "cohesive_energy_eV_per_atom": 6.62, "band_gap_eV": 0.0, "states_at_fermi_level_per_eV_per_atom": 0.54, "unenhanced_sommerfeld_coefficient_mJ_per_K2_per_mol_of_atoms": 1.27, "density_g_per_cm3": 19.23, "volume_Å3_per_atom": 15.8, "magnetic_order": "ferromagnetic", "kind_of_order_is_decided_in_this_method": false, "net_moment_μB_per_formula_unit": 3.36, "formation_energy_with_spin_orbit_eV_per_atom": -0.919, "band_gap_with_spin_orbit_eV": 0.0, "states_at_fermi_level_with_spin_orbit_per_eV_per_atom": 0.53, "dimensions_of_bonding": 3, "is_polar": false, "nearest_neighbours_Å": {"Hf–Pt": 2.78, "Cr–Pt": 2.79, "Pt–Pt": 2.79}, "neighbours": {"Hf1 and Hf2": "12 Pt at 2.78 to 2.87 Å [cuboctahedron]", "Cr": "12 Pt (8 at 2.79 and 4 at 2.82 Å) [cuboctahedron]", "Pt1 and Pt3": "4 Hf at 2.82 Å and 8 Pt at 2.82 to 2.83 Å [cuboctahedron]", "Pt2": "8 Pt at 2.79 Å and 4 Cr at 2.82 Å [cuboctahedron]", "Pt4": "8 Pt (6 at 2.82 and 2 at 2.83 Å) and 4 Hf (2 at 2.83 and 2 at 2.87 Å) [cuboctahedron]", "Pt5": "2 Hf at 2.78 Å, 2 Cr at 2.79 Å and 8 Pt (2 at 2.79 and 6 at 2.82 Å) [cuboctahedron]"}, "shortest_distances_of_other_pairs_Å": {"Hf–Cr": 3.89, "Hf–Hf": 3.99, "Cr–Cr": 3.99}, "lowest_mixture_of_other_formulas": [{"formula": "HfPt3", "space_group": "P6_3/mmc", "share_of_atoms": 0.625, "formation_energy_eV_per_atom": -1.15, "structure_is_from": "the Materials Project"}, {"formula": "HfCr2Pt9", "space_group": "P4/mmm", "share_of_atoms": 0.375, "formation_energy_eV_per_atom": -0.604, "structure_is_by_analogy": true}], "energy_above_that_mixture_meV_per_atom": 1}, "notes_on_the_results": {"notes": ["The relaxed crystal is itself among the listed phases, one from Alexandria.", "The magnetic order is undecided, since the lowest states are too close to rank with confidence."]}, "run_times": {"relaxation_and_ground_state": ["The learned potential PET-OMat, first guess at the structure, which DFT may not use (16 atoms): 12 s on 4 vCPUs (AMD EPYC).", "Our DFT code, r²SCAN single point (16 atoms, 32 k-points, spin-polarised): 27 s on 4 vCPUs (Intel Xeon).", "Our DFT code, r²SCAN single point, 13 runs (spin-polarised): from 7 s (16 atoms, 196 k-points, light settings) to 2.7 min (32 atoms, 576 k-points) on 16 vCPUs, summing to 9.6 min.", "Our DFT code, r²SCAN relaxation (16 atoms, 196 k-points, spin-polarised, 4 steps): 16 s on 16 vCPUs (AMD EPYC).", "Our DFT code, r²SCAN single point with band energies (16 atoms, 1,152 k-points, bands at 111 k-points, spin-polarised): 2.1 min on 16 vCPUs (Intel Xeon).", "Our DFT code, r²SCAN single point with density of states (16 atoms, 98 k-points, 784-point k-mesh for the density of states, spin-polarised): 18 s on 16 vCPUs (AMD EPYC).", "Our DFT code, r²SCAN+SOC single point with density of states (16 atoms, 98 k-points, 784-point k-mesh for the density of states): 82 s on 16 vCPUs (AMD EPYC).", "Together these used 3.7 vCPU-hours."]}}